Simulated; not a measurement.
{"formula": "ScAlO3", "space_group": "Pnma", "property": "relaxed structure and ground state", "method": {"name": "r²SCANh", "program": "dft", "in_general": "The crystal is relaxed with density functional theory in a plane-wave PAW code, using r²SCANh, a hybrid of r²SCAN with a tenth of exact exchange, with spin. DFT starts from a learned potential's guess (PET-MAD or PET-OMat) where that lies near the starting structure, and from the starting structure too where the guess goes far. A few collinear magnetic orders are tried wherever a moment survives, and the relaxation keeps the starting symmetry unless such an order lowers it. All this is at 0 K, for perfectly ordered crystals, without zero-point energy, spin–orbit coupling, a Hubbard U or long-range dispersion forces. Here r²SCAN relaxes each crystal first and searches its magnetic orders. r²SCANh then relaxes it again on a coarser k-mesh, and its energy is corrected to the usual mesh by the change that r²SCAN shows between the two. That leaves an error of about 2 meV per atom in an insulator, and up to 20 in a metal. Where both functionals give a crystal no moments and a gap of over 0.15 eV, and r²SCAN shows that the coarser mesh displaces its structure, that is corrected in the same way."}, "structure": {"cell": {"a": 5.212, "b": 7.193, "c": 4.917}, "sites": [["Sc", "4c", 0.0697, 0.25, 0.4783], ["Al", "4a", 0, 0, 0], ["O", "4c", 0.4553, 0.25, 0.6207], ["O", "8d", 0.1947, 0.5616, 0.6915]], "relaxed_in": "r²SCANh", "starting_structure": "a measured one from the Crystallography Open Database", "before_relaxation": {"space_group": "Pnma", "cell": {"a": 5.231, "b": 7.2, "c": 4.936}, "sites": [["Sc", "4c", 0.0701, 0.25, 0.4794], ["Al", "4a", 0, 0, 0], ["O", "4c", 0.455, 0.25, 0.6201], ["O", "8d", 0.1941, 0.5611, 0.6909]]}}, "values": {"volume_Å3_per_atom": 9.22, "density_g_per_cm3": 4.32, "formation_energy_eV_per_atom": -3.606, "band_gap_eV": 6.22, "least_direct_gap_eV": 6.39, "magnetic_order": "none"}, "measured": ["Measured at 293 K: a = 5.231 Å, b = 7.200 Å and c = 4.936 Å (Yamanaka et al., Journal of Mineralogical and Petrological Sciences 95, 182, 2000; COD 1544886). The relaxed volume is 0.8% smaller. In the measured cell, the relaxed fractional coordinates put every atom within 0.01 Å of its measured place."], "notes_on_the_results": {"notes": ["Relaxed ScAlO₃: space group Pnma, 20 atoms in the primitive cell, 9.22 Å³ per atom, 4.32 g/cm³", "Neighbours: Sc has 8 O at 2.06 to 2.56 Å [1 more O at 3.01 Å]. Al has 6 O (2 at 1.88, 2 at 1.90 and 2 at 1.91 Å) [AlO₆ octahedron]. O1 has 2 Al at 1.91 Å and 2 Sc at 2.06 and 2.13 Å. O2 has 2 Al at 1.88 and 1.90 Å (143° apart) and 3 Sc (1 at 2.11, 1 at 2.31 and 1 at 2.56 Å). The shortest Sc–Al distance is 2.88 Å, Sc–Sc 3.44 Å and Al–Al 3.58 Å.", "Formation energy: −3.606 eV per atom, from hcp Sc (space group P6_3/mmc, ferromagnetic in the lowest state that our search found in r²SCANh, unlike the real metal; the moments lower it by about 75 meV per atom), fcc Al (space group Fm-3m) and O₂ molecules.", "Magnetism: no moments.", "r²SCAN had relaxed the crystal to 9.28 Å³ per atom.", "Band gap (r²SCANh): 6.22 eV, indirect, from Γ to a point near k = (0, 0, 0.43). The least direct gap is 6.39 eV, at Γ. On this structure r²SCAN's gap is 5.21 eV, and its least direct gap is 5.39 eV. Here k is in the reciprocal axes of the conventional cell."]}, "run_times": {"this_calculation": ["r²SCAN single point, 4 runs (20 atoms): from 5 s (24 k-points) to 29 s (72 k-points, spin-polarised) on 4 vCPUs, summing to 78 s.", "r²SCAN relaxation (20 atoms, 72 k-points, 7 steps): 18 s on 16 vCPUs (AMD EPYC).", "r²SCANh relaxation (20 atoms, 24 k-points, 4 steps): 72 s on 16 vCPUs (AMD EPYC).", "r²SCAN single point with band energies (20 atoms, 72 k-points, bands at 91 k-points): 6 s on 16 vCPUs (AMD EPYC).", "r²SCAN single point with band energies (20 atoms, 72 k-points, bands at 30 k-points): 15 s on 4 vCPUs (Intel Xeon).", "r²SCANh single point with band energies (20 atoms, 36 k-points, bands at 4 k-points): 28 s on 16 vCPUs (AMD EPYC).", "Together these used 39 vCPU-minutes."]}}